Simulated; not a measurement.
{"formula": "ZnIn2S4", "space_group": "R3m", "property": "electric field gradients and quadrupole couplings", "method": {"name": "r²SCAN+rVV10", "program": "dft", "known_error": "In our tests on 74 crystals, 83 quadrupole couplings of various elements lay typically 10% from the measured ones, and within 25% four times in five, though small ones can be far off."}, "notes": ["The gradients are for atoms at rest. Vzz is the tensor's principal value of largest size. A coupling is the size of eQVzz/h, for the isotope's tabulated quadrupole moment Q (Stone, IAEA, INDC(NDS)-0833, 2021). A site's number counts its element's sites in the structure's order.", "Spin–orbit coupling is left out, which can move the gradients at and beside In. In our tests it moved some heavy elements' by next to nothing, and Bi's in Bi₂Se₃ by over half.", "The remaining notes are on the crystal's structure and ground state.", "A real form can lie above another if it is made at high pressure or temperature. DFT can also misrank two forms, as r²SCAN puts rutile above anatase, and hcp Co above bcc."], "caution": "The crystal's structure or ground state is in some doubt; see the notes after the results.", "structure": {"cell": {"a": 3.875, "c": 36.669}, "sites": [["Zn", "3a", 0, 0, 0], ["In", "3a", 0, 0, 0.2292], ["In", "3a", 0, 0, 0.4542], ["S", "3a", 0, 0, 0.092], ["S", "3a", 0, 0, 0.3473], ["S", "3a", 0, 0, 0.5207], ["S", "3a", 0, 0, 0.9299]], "relaxed_in": "r²SCAN+rVV10", "starting_structure": "a measured one from the Crystallography Open Database"}, "values": {"sites": {"Zn": {"Vzz_1e21_V_per_m2": 8.46, "asymmetry": 0.0, "isotope": "67Zn", "quadrupole_coupling_size_MHz": 25.0, "highest_NQR_line_MHz": 7.49}, "In1": {"Vzz_1e21_V_per_m2": 5.08, "asymmetry": 0.0, "Vzz_axis": "along c", "isotope": "115In", "quadrupole_coupling_size_MHz": 94.8, "highest_NQR_line_MHz": 15.8}, "In2": {"Vzz_1e21_V_per_m2": -3.06, "asymmetry": 0.0, "Vzz_axis": "along c (towards a neighbouring S)", "isotope": "115In", "quadrupole_coupling_size_MHz": 57.1, "highest_NQR_line_MHz": 9.52}, "S1": {"Vzz_1e21_V_per_m2": -5.05, "asymmetry": 0.0, "isotope": "33S", "quadrupole_coupling_size_MHz": 8.47, "highest_NQR_line_MHz": 4.23}, "S2": {"Vzz_1e21_V_per_m2": -7.09, "asymmetry": 0.0, "isotope": "33S", "quadrupole_coupling_size_MHz": 11.9, "highest_NQR_line_MHz": 5.95}, "S3": {"Vzz_1e21_V_per_m2": 8.18, "asymmetry": 0.0, "isotope": "33S", "quadrupole_coupling_size_MHz": 13.7, "highest_NQR_line_MHz": 6.86}, "S4": {"Vzz_1e21_V_per_m2": -2.91, "asymmetry": 0.0, "isotope": "33S", "quadrupole_coupling_size_MHz": 4.88, "highest_NQR_line_MHz": 2.44}}}, "ground_state": {"method": "r²SCAN+rVV10", "program": "dft", "energy_above_hull_meV_per_atom": 79, "magnetic_order": "none"}, "notes_on_the_results": {"notes": ["By Löwdin's projections, In1's p orbital along the axis of Vzz holds 0.50 electrons, and the two across it 0.52 each on average; In2's p orbital along the axis of Vzz holds 0.53 electrons, and the two across it 0.50 each on average. These counts move charge from anions to cations, so they compare only between sites with like neighbours, and to about 0.03 electron. In our tests an imbalance of under 0.2 electron followed the gradient poorly.", "The remaining notes are on the crystal's structure and ground state.", "The crystal lies 79 meV per atom above another structure of this formula, one from the Materials Project in space group Fd-3m.", "At its size, the gap in r²SCAN+rVV10 is typically 20 to 40% too narrow, by our tests, and can be under half the real one."]}, "run_times": {"this_property": ["r²SCAN+rVV10 single point with electric field gradients (7 atoms, 256 k-points): 15 s on 4 vCPUs (AMD EPYC).", "r²SCAN+rVV10 single point (7 atoms, 256 k-points): 15 s on 4 vCPUs (AMD EPYC).", "Together these used 2.0 vCPU-minutes."]}}